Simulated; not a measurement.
{"material": "amorphous Er₂Si₂O₇ on GaN", "family": "amorphous insulators on GaN and silicon carbide", "design": {"channel": "GaN", "host": "Er", "guest": "Si", "share": 0.5, "nitrogen": 0}, "what": "one periodic stack of amorphous Er₂Si₂O₇ and GaN(0001), with two interfaces", "formula": "Er20Ga120H18N120O79Si20", "method": "Quenched from the melt with the learned potential PET-MAD, and partly relaxed in r²SCAN (our DFT code) with the channel's inner planes held. The barriers use this stack's line-up, HSE06 edges for the channel, and dielectric-dependent PBE0 edges for the vibrating glass. The channel is two mirrored halves, whose backs are capped with hydrogen and face each other across a gap.", "check_against_measurements": {"summary": "Barriers for holes were compared with 18 photoemission values from three groups, mostly of simple oxides on GaN. A change of insulator within one group's values was 0.63 eV off, against 1.03 eV for predicting no change, but among the metal oxides alone it was hardly better than predicting no change. Barriers for electrons failed the same check (1.6 eV off, no better than no change), and oxynitrides, the interface's own dipole and the other properties are unchecked.", "properties": {"barrier for holes": {"bar": "missed, with an error in a change of 0.63 eV, where 0.5 was allowed and predicting no change gives 1.03", "least_change_taken_as_resolved": "0.65 eV"}}, "failed": {"barrier for electrons": "an error in a change of 1.63 eV, against a bar of 0.50 and 1.60 for predicting no change"}}, "known_limit": "Against 12 measured cases on GaN and SiC, ten of this method's conduction edges were within about 0.8 eV, as often high as low. MgO's was about 3 eV too low, and that of an oxide of Al and Ti 1.5 eV too high. So a change in the barrier for electrons between insulators was no better than predicting none. Where our DFT code holds a lanthanide's 4f shell in the core, it uses pslibrary's PAW files with an added f projector. That projector was set by agreement with VASP, so a repeat in VASP isn't wholly independent.", "caveats": ["The learned potential treated Er as Y. DFT has Er with its 4f shell in the core, so the edges leave out any 4f levels.", "By our own rule, a cell is partly crystallised if its cations' strongest Bragg peak is over half a perfect crystal's. Glassy ones have 0.15 to 0.4 of it, and some lie between.", "The hybrid's gaps of these glasses can miss those of real films by about 2 eV either way. Silica's is 9.9 eV against a measured 8.9 (Afanas'ev and Stesmans, 2000), and MgO's barriers on GaN are 2.3 eV for holes and 0.1 for electrons, against a measured 1.2 and 2.8 (Supardan and colleagues, 2019)."], "against_photoemission": "This very pair wasn't compared. In the check's SiO₂ on GaN, the barrier for holes is within 0.1 eV of the median of 2 series of measurements (whose values span 1.2 eV). This design may miss by another amount.", "quench_ps": 13.8, "partly_crystallised": false, "strongest_bragg_peak_of_the_cations": 0.18, "barriers_ev": {"electrons": 2.873, "holes": 1.274}, "r2scan_gap_at_one_k_point_ev": 2.171, "largest_force_left_ev_angstrom": 0.054, "structure_from_learned_potential": {"lattice_angstrom": [[9.567, 5.524, 0.0], [-9.567, 5.524, 0.0], [0.0, 0.0, 46.288]], "sites_fractional": [["Ga", 0.0018, 0.5028, 0.6051], ["Ga", 0.1737, 0.8369, 0.6078], ["Ga", 0.0016, 0.9995, 0.6041], ["Ga", 0.1675, 0.3323, 0.6061], ["Ga", 0.3376, 0.6685, 0.6097], ["Ga", 0.3334, 0.1686, 0.6037], ["Ga", 0.5001, 0.4981, 0.6071], ["Ga", 0.6575, 0.8246, 0.6065], ["Ga", 0.5059, 0.0012, 0.6029], ["Ga", 0.668, 0.3351, 0.605], ["Ga", 0.8347, 0.673, 0.6062], ["Ga", 0.835, 0.1713, 0.6057], ["N", 0.1704, 0.6684, 0.5939], ["N", 0.3353, 0.0015, 0.592], ["N", 0.1655, 0.1657, 0.5907], ["N", 0.333, 0.5011, 0.5936], ["N", 0.4961, 0.8289, 0.5912], ["N", 0.5012, 0.3324, 0.5917], ["N", 0.6674, 0.6654, 0.5918], ["N", 0.8314, 0.9992, 0.5944], ["N", 0.6721, 0.1713, 0.5905], ["N", 0.8362, 0.5067, 0.5924], ["N", 0.0056, 0.8347, 0.5926], ["N", 0.0023, 0.3358, 0.5924], ["Ga", 0.1684, 0.6674, 0.5509], ["Ga", 0.333, 0.9997, 0.5499], ["Ga", 0.1666, 0.1668, 0.5492], ["Ga", 0.3336, 0.501, 0.551], ["Ga", 0.4988, 0.8314, 0.5498], ["Ga", 0.5005, 0.3337, 0.5498], ["Ga", 0.6666, 0.6662, 0.5501], ["Ga", 0.8322, 0.9996, 0.5506], ["Ga", 0.6676, 0.1677, 0.5492], ["Ga", 0.8337, 0.5013, 0.5501], ["Ga", 0.001, 0.8329, 0.5501], ["Ga", 0.0005, 0.3336, 0.55], ["N", 0.0, 0.5, 0.5362], ["N", 0.1667, 0.8333, 0.5362], ["N", 0.0, 0.0, 0.5362], ["N", 0.1667, 0.3333, 0.5362], ["N", 0.3333, 0.6667, 0.5362], ["N", 0.3333, 0.1667, 0.5362], ["N", 0.5, 0.5, 0.5362], ["N", 0.6667, 0.8333, 0.5362], ["N", 0.5, 0.0, 0.5362], ["N", 0.6667, 0.3333, 0.5362], ["N", 0.8333, 0.6667, 0.5362], ["N", 0.8333, 0.1667, 0.5362], ["Ga", 0.0, 0.5, 0.4939], ["Ga", 0.1667, 0.8333, 0.4939], ["Ga", 0.0, 0.0, 0.4939], ["Ga", 0.1667, 0.3333, 0.4939], ["Ga", 0.3333, 0.6667, 0.4939], ["Ga", 0.3333, 0.1667, 0.4939], ["Ga", 0.5, 0.5, 0.4939], ["Ga", 0.6667, 0.8333, 0.4939], ["Ga", 0.5, 0.0, 0.4939], ["Ga", 0.6667, 0.3333, 0.4939], ["Ga", 0.8333, 0.6667, 0.4939], ["Ga", 0.8333, 0.1667, 0.4939], ["N", 0.1667, 0.6667, 0.4801], ["N", 0.3333, 1.0, 0.4801], ["N", 0.1667, 0.1667, 0.4801], ["N", 0.3333, 0.5, 0.4801], ["N", 0.5, 0.8333, 0.4801], ["N", 0.5, 0.3333, 0.4801], ["N", 0.6667, 0.6667, 0.4801], ["N", 0.8333, 1.0, 0.4801], ["N", 0.6667, 0.1667, 0.4801], ["N", 0.8333, 0.5, 0.4801], ["N", 0.0, 0.8333, 0.4801], ["N", 1.0, 0.3333, 0.4801], ["Ga", 0.1667, 0.6667, 0.4378], ["Ga", 0.3333, 1.0, 0.4378], ["Ga", 0.1667, 0.1667, 0.4378], ["Ga", 0.3333, 0.5, 0.4378], ["Ga", 0.5, 0.8333, 0.4378], ["Ga", 0.5, 0.3333, 0.4378], ["Ga", 0.6667, 0.6667, 0.4378], ["Ga", 0.8333, 1.0, 0.4378], ["Ga", 0.6667, 0.1667, 0.4378], ["Ga", 0.8333, 0.5, 0.4378], ["Ga", 0.0, 0.8333, 0.4378], ["Ga", 1.0, 0.3333, 0.4378], ["N", 0.0, 0.5, 0.424], ["N", 0.1667, 0.8333, 0.424], ["N", 0.0, 0.0, 0.424], ["N", 0.1667, 0.3333, 0.424], ["N", 0.3333, 0.6667, 0.424], ["N", 0.3333, 0.1667, 0.424], ["N", 0.5, 0.5, 0.424], ["N", 0.6667, 0.8333, 0.424], ["N", 0.5, 0.0, 0.424], ["N", 0.6667, 0.3333, 0.424], ["N", 0.8333, 0.6667, 0.424], ["N", 0.8333, 0.1667, 0.424], ["Ga", 0.0, 0.5, 0.3817], ["Ga", 0.1667, 0.8333, 0.3817], ["Ga", 0.0, 0.0, 0.3817], ["Ga", 0.1667, 0.3333, 0.3817], ["Ga", 0.3333, 0.6667, 0.3817], ["Ga", 0.3333, 0.1667, 0.3817], ["Ga", 0.5, 0.5, 0.3817], ["Ga", 0.6667, 0.8333, 0.3817], ["Ga", 0.5, 0.0, 0.3817], ["Ga", 0.6667, 0.3333, 0.3817], ["Ga", 0.8333, 0.6667, 0.3817], ["Ga", 0.8333, 0.1667, 0.3817], ["N", 0.1667, 0.6667, 0.3679], ["N", 0.3333, 1.0, 0.3679], ["N", 0.1667, 0.1667, 0.3679], ["N", 0.3333, 0.5, 0.3679], ["N", 0.5, 0.8333, 0.3679], ["N", 0.5, 0.3333, 0.3679], ["N", 0.6667, 0.6667, 0.3679], ["N", 0.8333, 1.0, 0.3679], ["N", 0.6667, 0.1667, 0.3679], ["N", 0.8333, 0.5, 0.3679], ["N", 0.0, 0.8333, 0.3679], ["N", 1.0, 0.3333, 0.3679], ["H", 0.3333, 1.0, 0.3458], ["H", 0.1667, 0.1667, 0.3458], ["H", 0.3333, 0.5, 0.3458], ["H", 0.5, 0.8333, 0.3458], ["H", 0.6667, 0.6667, 0.3458], ["H", 0.6667, 0.1667, 0.3458], ["H", 0.8333, 0.5, 0.3458], ["H", 0.0, 0.8333, 0.3458], ["H", 1.0, 0.3333, 0.3458], ["Ga", 0.9968, 0.4972, 0.9996], ["Ga", 0.1727, 0.8313, 0.9989], ["Ga", 0.0093, 0.0019, 0.0049], ["Ga", 0.1688, 0.3298, 0.0], ["Ga", 0.3287, 0.659, 0.0004], ["Ga", 0.3415, 0.1657, 0.0008], ["Ga", 0.5017, 0.4987, 0.9994], ["Ga", 0.6658, 0.8273, 0.9985], ["Ga", 0.5208, 0.0041, 0.9994], ["Ga", 0.674, 0.3304, 0.9994], ["Ga", 0.8413, 0.6707, 0.0017], ["Ga", 0.8139, 0.1506, 0.9996], ["N", 0.1649, 0.6615, 0.0145], ["N", 0.3445, 0.9977, 0.0119], ["N", 0.1757, 0.1701, 0.016], ["N", 0.3338, 0.4963, 0.0139], ["N", 0.4989, 0.8268, 0.0123], ["N", 0.5074, 0.335, 0.0126], ["N", 0.6685, 0.6644, 0.014], ["N", 0.8334, 0.9943, 0.013], ["N", 0.6675, 0.1703, 0.0173], ["N", 0.8346, 0.4995, 0.0142], ["N", 0.0104, 0.8351, 0.0154], ["N", 0.9934, 0.3236, 0.0104], ["Ga", 0.1662, 0.6662, 0.0561], ["Ga", 0.3349, 0.9993, 0.0552], ["Ga", 0.1688, 0.1682, 0.0572], ["Ga", 0.3337, 0.4996, 0.0561], ["Ga", 0.4997, 0.8325, 0.0555], ["Ga", 0.5017, 0.3341, 0.0555], ["Ga", 0.6667, 0.6664, 0.0559], ["Ga", 0.8323, 0.999, 0.056], ["Ga", 0.6665, 0.1675, 0.0577], ["Ga", 0.8332, 0.4994, 0.0561], ["Ga", 0.0017, 0.8327, 0.0569], ["Ga", 0.9988, 0.332, 0.055], ["N", 0.0, 0.5, 0.0699], ["N", 0.1667, 0.8333, 0.0699], ["N", 0.0, 0.0, 0.0699], ["N", 0.1667, 0.3333, 0.0699], ["N", 0.3333, 0.6667, 0.0699], ["N", 0.3333, 0.1667, 0.0699], ["N", 0.5, 0.5, 0.0699], ["N", 0.6667, 0.8333, 0.0699], ["N", 0.5, 0.0, 0.0699], ["N", 0.6667, 0.3333, 0.0699], ["N", 0.8333, 0.6667, 0.0699], ["N", 0.8333, 0.1667, 0.0699], ["Ga", 0.0, 0.5, 0.1122], ["Ga", 0.1667, 0.8333, 0.1122], ["Ga", 0.0, 0.0, 0.1122], ["Ga", 0.1667, 0.3333, 0.1122], ["Ga", 0.3333, 0.6667, 0.1122], ["Ga", 0.3333, 0.1667, 0.1122], ["Ga", 0.5, 0.5, 0.1122], ["Ga", 0.6667, 0.8333, 0.1122], ["Ga", 0.5, 0.0, 0.1122], ["Ga", 0.6667, 0.3333, 0.1122], ["Ga", 0.8333, 0.6667, 0.1122], ["Ga", 0.8333, 0.1667, 0.1122], ["N", 0.1667, 0.6667, 0.126], ["N", 0.3333, 1.0, 0.126], ["N", 0.1667, 0.1667, 0.126], ["N", 0.3333, 0.5, 0.126], ["N", 0.5, 0.8333, 0.126], ["N", 0.5, 0.3333, 0.126], ["N", 0.6667, 0.6667, 0.126], ["N", 0.8333, 1.0, 0.126], ["N", 0.6667, 0.1667, 0.126], ["N", 0.8333, 0.5, 0.126], ["N", 0.0, 0.8333, 0.126], ["N", 1.0, 0.3333, 0.126], ["Ga", 0.1667, 0.6667, 0.1683], ["Ga", 0.3333, 1.0, 0.1683], ["Ga", 0.1667, 0.1667, 0.1683], ["Ga", 0.3333, 0.5, 0.1683], ["Ga", 0.5, 0.8333, 0.1683], ["Ga", 0.5, 0.3333, 0.1683], ["Ga", 0.6667, 0.6667, 0.1683], ["Ga", 0.8333, 1.0, 0.1683], ["Ga", 0.6667, 0.1667, 0.1683], ["Ga", 0.8333, 0.5, 0.1683], ["Ga", 0.0, 0.8333, 0.1683], ["Ga", 1.0, 0.3333, 0.1683], ["N", 0.0, 0.5, 0.1822], ["N", 0.1667, 0.8333, 0.1822], ["N", 0.0, 0.0, 0.1822], ["N", 0.1667, 0.3333, 0.1822], ["N", 0.3333, 0.6667, 0.1822], ["N", 0.3333, 0.1667, 0.1822], ["N", 0.5, 0.5, 0.1822], ["N", 0.6667, 0.8333, 0.1822], ["N", 0.5, 0.0, 0.1822], ["N", 0.6667, 0.3333, 0.1822], ["N", 0.8333, 0.6667, 0.1822], ["N", 0.8333, 0.1667, 0.1822], ["Ga", 0.0, 0.5, 0.2244], ["Ga", 0.1667, 0.8333, 0.2244], ["Ga", 0.0, 0.0, 0.2244], ["Ga", 0.1667, 0.3333, 0.2244], ["Ga", 0.3333, 0.6667, 0.2244], ["Ga", 0.3333, 0.1667, 0.2244], ["Ga", 0.5, 0.5, 0.2244], ["Ga", 0.6667, 0.8333, 0.2244], ["Ga", 0.5, 0.0, 0.2244], ["Ga", 0.6667, 0.3333, 0.2244], ["Ga", 0.8333, 0.6667, 0.2244], ["Ga", 0.8333, 0.1667, 0.2244], ["N", 0.1667, 0.6667, 0.2383], ["N", 0.3333, 1.0, 0.2383], ["N", 0.1667, 0.1667, 0.2383], ["N", 0.3333, 0.5, 0.2383], ["N", 0.5, 0.8333, 0.2383], ["N", 0.5, 0.3333, 0.2383], ["N", 0.6667, 0.6667, 0.2383], ["N", 0.8333, 1.0, 0.2383], ["N", 0.6667, 0.1667, 0.2383], ["N", 0.8333, 0.5, 0.2383], ["N", 0.0, 0.8333, 0.2383], ["N", 1.0, 0.3333, 0.2383], ["H", 0.3333, 1.0, 0.2603], ["H", 0.1667, 0.1667, 0.2603], ["H", 0.3333, 0.5, 0.2603], ["H", 0.5, 0.8333, 0.2603], ["H", 0.6667, 0.6667, 0.2603], ["H", 0.6667, 0.1667, 0.2603], ["H", 0.8333, 0.5, 0.2603], ["H", 0.0, 0.8333, 0.2603], ["H", 1.0, 0.3333, 0.2603], ["O", 0.5695, 0.0583, 0.8864], ["O", 0.6979, 0.9252, 0.8817], ["O", 0.2451, 0.0475, 0.7799], ["Si", 0.3809, 0.6973, 0.6821], ["Er", 0.7553, 0.4455, 0.8594], ["Si", 0.4253, 0.4631, 0.8509], ["O", 0.4777, 0.645, 0.6979], ["O", 0.6167, 0.402, 0.6989], ["Si", 0.6725, 0.2942, 0.7054], ["O", 0.9796, 0.4844, 0.6463], ["O", 0.8274, 0.2108, 0.8718], ["O", 0.7692, 0.8464, 0.8288], ["Er", 0.1846, 0.0927, 0.7351], ["Er", 0.915, 0.7248, 0.7422], ["O", 0.8073, 0.6739, 0.7924], ["O", 0.6694, 0.0213, 0.8317], ["O", 0.7021, 0.344, 0.6439], ["Si", 0.7728, 0.5039, 0.7902], ["O", 0.6467, 0.3051, 0.9023], ["O", 0.3267, 0.1659, 0.9613], ["O", 0.3623, 0.1246, 0.8873], ["O", 0.5677, 0.4856, 0.8663], ["O", 0.1926, 0.8414, 0.6482], ["O", 0.5846, 0.8195, 0.792], ["Er", 0.103, 0.5837, 0.8076], ["O", 0.1437, 0.2787, 0.6441], ["O", 0.6667, 0.0483, 0.9697], ["Er", 0.2763, 0.4814, 0.9206], ["Er", 0.0717, 0.3318, 0.8545], ["Er", 0.0794, 0.6711, 0.6776], ["O", 0.5061, 0.4823, 0.645], ["O", 0.9883, 0.8031, 0.6928], ["O", 0.7283, 0.9799, 0.7369], ["Si", 0.5803, 0.6498, 0.939], ["O", 0.1876, 0.3065, 0.9602], ["O", 0.6638, 0.7928, 0.9586], ["Er", 0.7932, 0.5083, 0.9356], ["Si", 0.7179, 0.9392, 0.8104], ["Er", 0.5679, 0.7446, 0.7422], ["O", 0.2342, 0.6238, 0.702], ["O", 0.4921, 0.5135, 0.9594], ["O", 0.0501, 0.023, 0.9659], ["Si", 0.6969, 0.0541, 0.8667], ["Si", 0.1633, 0.923, 0.8036], ["Er", 0.5599, 0.4175, 0.7451], ["O", 0.6022, 0.1372, 0.6912], ["O", 0.6248, 0.2472, 0.7391], ["O", 0.1037, 0.7155, 0.7271], ["O", 0.4865, 0.6564, 0.9135], ["O", 0.7033, 0.6428, 0.9207], ["O", 0.153, 0.5427, 0.7586], ["O", 0.4599, 0.8656, 0.6902], ["O", 0.1903, 0.8052, 0.9597], ["Si", 0.1667, 0.16, 0.6581], ["Si", 0.836, 0.3427, 0.6571], ["O", 0.837, 0.0382, 0.7881], ["O", 0.8357, 0.3661, 0.6924], ["Si", 0.0175, 0.1617, 0.904], ["O", 0.8163, 0.5084, 0.7571], ["O", 0.8087, 0.8849, 0.6835], ["O", 0.8572, 0.4748, 0.8147], ["O", 0.7165, 0.3171, 0.9609], ["Si", 0.863, 0.7723, 0.8213], ["Si", 0.0761, 0.6319, 0.8851], ["O", 0.3028, 0.4483, 0.8728], ["Er", 0.6783, 0.9838, 0.6696], ["Si", 0.1598, 0.6548, 0.9487], ["Si", 0.1855, 0.1604, 0.9517], ["Er", 0.3815, 0.0301, 0.6683], ["O", 0.1359, 0.7906, 0.8783], ["O", 0.8833, 0.0849, 0.9255], ["O", 0.4935, 0.6145, 0.8325], ["O", 0.336, 0.2997, 0.751], ["O", 0.3766, 0.7879, 0.7456], ["Si", 0.8819, 0.0383, 0.7539], ["Si", 0.446, 0.6684, 0.804], ["O", 0.0339, 0.1268, 0.8705], ["O", 0.9241, 0.8639, 0.894], ["O", 0.8353, 0.1987, 0.6472], ["O", 0.3153, 0.658, 0.6501], ["Er", 0.6362, 0.6099, 0.6757], ["O", 0.3234, 0.6951, 0.8119], ["O", 0.6197, 0.7977, 0.6447], ["O", 0.9127, 0.5463, 0.8965], ["O", 0.0689, 0.3274, 0.9053], ["O", 0.1049, 0.7715, 0.7891], ["O", 0.278, 0.6181, 0.9611], ["O", 0.9436, 0.9311, 0.7498], ["O", 0.0239, 0.1864, 0.7485], ["Er", 0.6998, 0.7346, 0.8762], ["O", 0.4292, 0.5737, 0.7752], ["O", 0.33, 0.0263, 0.7147], ["O", 0.0183, 0.9076, 0.819], ["O", 0.8475, 0.7173, 0.6467], ["O", 0.1699, 0.6248, 0.9139], ["Er", 0.4207, 0.2048, 0.8129], ["O", 0.8679, 0.6919, 0.9632], ["Si", 0.2175, 0.6713, 0.7363], ["Er", 0.1433, 0.9849, 0.8734], ["Er", 0.4961, 0.0124, 0.7319], ["O", 0.3467, 0.3327, 0.8285], ["O", 0.5282, 0.0109, 0.6412], ["Er", 0.7244, 0.1612, 0.9275], ["O", 0.5697, 0.2362, 0.8483], ["O", 0.2678, 0.9922, 0.831], ["O", 0.6052, 0.3969, 0.7925], ["O", 0.0053, 0.5291, 0.9592], ["O", 0.1446, 0.1349, 0.9176], ["O", 0.832, 0.6713, 0.8482], ["O", 0.1031, 0.3827, 0.8094], ["Er", 0.8814, 0.8717, 0.9368], ["Er", 0.1982, 0.3763, 0.7699], ["O", 0.0769, 0.539, 0.8579], ["Si", 0.922, 0.858, 0.6683], ["Si", 0.5219, 0.18, 0.8816], ["O", 0.3012, 0.1534, 0.6439], ["O", 0.0262, 0.9978, 0.6468], ["O", 0.1666, 0.1486, 0.6917], ["O", 0.6828, 0.6424, 0.7307]]}, "structure_after_r2scan": {"lattice_angstrom": [[9.567, 5.524, 0.0], [-9.567, 5.524, 0.0], [0.0, 0.0, 46.288]], "sites_fractional": [["Ga", 0.9968, 0.5018, 0.606], ["Ga", 0.1681, 0.8344, 0.6083], ["Ga", 0.9977, 0.9988, 0.6041], ["Ga", 0.1639, 0.3315, 0.6064], ["Ga", 0.3333, 0.6677, 0.6097], ["Ga", 0.3292, 0.1676, 0.6044], ["Ga", 0.496, 0.498, 0.6073], ["Ga", 0.6534, 0.8251, 0.6073], ["Ga", 0.5019, 0.001, 0.6036], ["Ga", 0.6635, 0.3342, 0.605], ["Ga", 0.8285, 0.6722, 0.6061], ["Ga", 0.8309, 0.171, 0.6068], ["N", 0.1656, 0.6668, 0.5941], ["N", 0.3305, 0.0002, 0.5925], ["N", 0.1622, 0.165, 0.5909], ["N", 0.3286, 0.5004, 0.5936], ["N", 0.4922, 0.8291, 0.5914], ["N", 0.4966, 0.3316, 0.592], ["N", 0.6623, 0.6659, 0.5918], ["N", 0.8282, 0.9996, 0.5946], ["N", 0.6689, 0.1705, 0.5908], ["N", 0.8322, 0.5062, 0.5926], ["N", 0.0012, 0.8336, 0.5928], ["N", 0.9981, 0.3353, 0.593], ["Ga", 0.1676, 0.6671, 0.5512], ["Ga", 0.3325, 0.9996, 0.5502], ["Ga", 0.1664, 0.1669, 0.5494], ["Ga", 0.333, 0.501, 0.5511], ["Ga", 0.4984, 0.8316, 0.5501], ["Ga", 0.4998, 0.3336, 0.55], ["Ga", 0.6659, 0.6664, 0.5502], ["Ga", 0.8315, 0.9998, 0.5508], ["Ga", 0.6673, 0.1674, 0.5495], ["Ga", 0.8334, 0.5013, 0.5503], ["Ga", 0.0006, 0.8327, 0.5503], ["Ga", 0.9999, 0.3336, 0.5504], ["N", 0.0, 0.5, 0.5362], ["N", 0.1667, 0.8333, 0.5362], ["N", 0.0, 0.0, 0.5362], ["N", 0.1667, 0.3333, 0.5362], ["N", 0.3333, 0.6667, 0.5362], ["N", 0.3333, 0.1667, 0.5362], ["N", 0.5, 0.5, 0.5362], ["N", 0.6667, 0.8333, 0.5362], ["N", 0.5, 0.0, 0.5362], ["N", 0.6667, 0.3333, 0.5362], ["N", 0.8333, 0.6667, 0.5362], ["N", 0.8333, 0.1667, 0.5362], ["Ga", 0.0, 0.5, 0.4939], ["Ga", 0.1667, 0.8333, 0.4939], ["Ga", 0.0, 0.0, 0.4939], ["Ga", 0.1667, 0.3333, 0.4939], ["Ga", 0.3333, 0.6667, 0.4939], ["Ga", 0.3333, 0.1667, 0.4939], ["Ga", 0.5, 0.5, 0.4939], ["Ga", 0.6667, 0.8333, 0.4939], ["Ga", 0.5, 0.0, 0.4939], ["Ga", 0.6667, 0.3333, 0.4939], ["Ga", 0.8333, 0.6667, 0.4939], ["Ga", 0.8333, 0.1667, 0.4939], ["N", 0.1667, 0.6667, 0.4801], ["N", 0.3333, 1.0, 0.4801], ["N", 0.1667, 0.1667, 0.4801], ["N", 0.3333, 0.5, 0.4801], ["N", 0.5, 0.8333, 0.4801], ["N", 0.5, 0.3333, 0.4801], ["N", 0.6667, 0.6667, 0.4801], ["N", 0.8333, 1.0, 0.4801], ["N", 0.6667, 0.1667, 0.4801], ["N", 0.8333, 0.5, 0.4801], ["N", 0.0, 0.8333, 0.4801], ["N", 1.0, 0.3333, 0.4801], ["Ga", 0.1667, 0.6667, 0.4378], ["Ga", 0.3333, 1.0, 0.4378], ["Ga", 0.1667, 0.1667, 0.4378], ["Ga", 0.3333, 0.5, 0.4378], ["Ga", 0.5, 0.8333, 0.4378], ["Ga", 0.5, 0.3333, 0.4378], ["Ga", 0.6667, 0.6667, 0.4378], ["Ga", 0.8333, 1.0, 0.4378], ["Ga", 0.6667, 0.1667, 0.4378], ["Ga", 0.8333, 0.5, 0.4378], ["Ga", 0.0, 0.8333, 0.4378], ["Ga", 1.0, 0.3333, 0.4378], ["N", 0.0, 0.5, 0.424], ["N", 0.1667, 0.8333, 0.424], ["N", 0.0, 0.0, 0.424], ["N", 0.1667, 0.3333, 0.424], ["N", 0.3333, 0.6667, 0.424], ["N", 0.3333, 0.1667, 0.424], ["N", 0.5, 0.5, 0.424], ["N", 0.6667, 0.8333, 0.424], ["N", 0.5, 0.0, 0.424], ["N", 0.6667, 0.3333, 0.424], ["N", 0.8333, 0.6667, 0.424], ["N", 0.8333, 0.1667, 0.424], ["Ga", 0.0, 0.5, 0.3817], ["Ga", 0.1667, 0.8333, 0.3817], ["Ga", 0.0, 0.0, 0.3817], ["Ga", 0.1667, 0.3333, 0.3817], ["Ga", 0.3333, 0.6667, 0.3817], ["Ga", 0.3333, 0.1667, 0.3817], ["Ga", 0.5, 0.5, 0.3817], ["Ga", 0.6667, 0.8333, 0.3817], ["Ga", 0.5, 0.0, 0.3817], ["Ga", 0.6667, 0.3333, 0.3817], ["Ga", 0.8333, 0.6667, 0.3817], ["Ga", 0.8333, 0.1667, 0.3817], ["N", 0.1667, 0.6667, 0.3679], ["N", 0.3333, 1.0, 0.3679], ["N", 0.1667, 0.1667, 0.3679], ["N", 0.3333, 0.5, 0.3679], ["N", 0.5, 0.8333, 0.3679], ["N", 0.5, 0.3333, 0.3679], ["N", 0.6667, 0.6667, 0.3679], ["N", 0.8333, 1.0, 0.3679], ["N", 0.6667, 0.1667, 0.3679], ["N", 0.8333, 0.5, 0.3679], ["N", 0.0, 0.8333, 0.3679], ["N", 1.0, 0.3333, 0.3679], ["H", 0.3333, 1.0, 0.3458], ["H", 0.1667, 0.1667, 0.3458], ["H", 0.3333, 0.5, 0.3458], ["H", 0.5, 0.8333, 0.3458], ["H", 0.6667, 0.6667, 0.3458], ["H", 0.6667, 0.1667, 0.3458], ["H", 0.8333, 0.5, 0.3458], ["H", 0.0, 0.8333, 0.3458], ["H", 1.0, 0.3333, 0.3458], ["Ga", 0.9964, 0.4995, 0.999], ["Ga", 0.1729, 0.8333, 0.9986], ["Ga", 0.0088, 0.0039, 0.0044], ["Ga", 0.1696, 0.3328, 0.9997], ["Ga", 0.3281, 0.6605, 0.9999], ["Ga", 0.3409, 0.1673, 0.0005], ["Ga", 0.5038, 0.5008, 0.9993], ["Ga", 0.6662, 0.8279, 0.9985], ["Ga", 0.5211, 0.0063, 0.9989], ["Ga", 0.6746, 0.3326, 0.9985], ["Ga", 0.8415, 0.6725, 0.0008], ["Ga", 0.8146, 0.1529, 0.9992], ["N", 0.1649, 0.6633, 0.0143], ["N", 0.3444, 0.9993, 0.0117], ["N", 0.1753, 0.1721, 0.0157], ["N", 0.3352, 0.4987, 0.0135], ["N", 0.4994, 0.8287, 0.012], ["N", 0.5074, 0.3358, 0.0125], ["N", 0.6698, 0.6663, 0.0141], ["N", 0.8329, 0.9961, 0.013], ["N", 0.6682, 0.1722, 0.0169], ["N", 0.8349, 0.5017, 0.0139], ["N", 0.0106, 0.8372, 0.0149], ["N", 0.9944, 0.3265, 0.0102], ["Ga", 0.1661, 0.6663, 0.056], ["Ga", 0.335, 0.9995, 0.055], ["Ga", 0.1687, 0.1684, 0.057], ["Ga", 0.3339, 0.4999, 0.0558], ["Ga", 0.4997, 0.8327, 0.0553], ["Ga", 0.502, 0.3342, 0.0553], ["Ga", 0.667, 0.6666, 0.0559], ["Ga", 0.8323, 0.9993, 0.0559], ["Ga", 0.6665, 0.1679, 0.0574], ["Ga", 0.8331, 0.4997, 0.0558], ["Ga", 0.0016, 0.8328, 0.0565], ["Ga", 0.9987, 0.3323, 0.0548], ["N", 0.0, 0.5, 0.0699], ["N", 0.1667, 0.8333, 0.0699], ["N", 0.0, 0.0, 0.0699], ["N", 0.1667, 0.3333, 0.0699], ["N", 0.3333, 0.6667, 0.0699], ["N", 0.3333, 0.1667, 0.0699], ["N", 0.5, 0.5, 0.0699], ["N", 0.6667, 0.8333, 0.0699], ["N", 0.5, 0.0, 0.0699], ["N", 0.6667, 0.3333, 0.0699], ["N", 0.8333, 0.6667, 0.0699], ["N", 0.8333, 0.1667, 0.0699], ["Ga", 0.0, 0.5, 0.1122], ["Ga", 0.1667, 0.8333, 0.1122], ["Ga", 0.0, 0.0, 0.1122], ["Ga", 0.1667, 0.3333, 0.1122], ["Ga", 0.3333, 0.6667, 0.1122], ["Ga", 0.3333, 0.1667, 0.1122], ["Ga", 0.5, 0.5, 0.1122], ["Ga", 0.6667, 0.8333, 0.1122], ["Ga", 0.5, 0.0, 0.1122], ["Ga", 0.6667, 0.3333, 0.1122], ["Ga", 0.8333, 0.6667, 0.1122], ["Ga", 0.8333, 0.1667, 0.1122], ["N", 0.1667, 0.6667, 0.126], ["N", 0.3333, 1.0, 0.126], ["N", 0.1667, 0.1667, 0.126], ["N", 0.3333, 0.5, 0.126], ["N", 0.5, 0.8333, 0.126], ["N", 0.5, 0.3333, 0.126], ["N", 0.6667, 0.6667, 0.126], ["N", 0.8333, 1.0, 0.126], ["N", 0.6667, 0.1667, 0.126], ["N", 0.8333, 0.5, 0.126], ["N", 0.0, 0.8333, 0.126], ["N", 1.0, 0.3333, 0.126], ["Ga", 0.1667, 0.6667, 0.1683], ["Ga", 0.3333, 1.0, 0.1683], ["Ga", 0.1667, 0.1667, 0.1683], ["Ga", 0.3333, 0.5, 0.1683], ["Ga", 0.5, 0.8333, 0.1683], ["Ga", 0.5, 0.3333, 0.1683], ["Ga", 0.6667, 0.6667, 0.1683], ["Ga", 0.8333, 1.0, 0.1683], ["Ga", 0.6667, 0.1667, 0.1683], ["Ga", 0.8333, 0.5, 0.1683], ["Ga", 0.0, 0.8333, 0.1683], ["Ga", 1.0, 0.3333, 0.1683], ["N", 0.0, 0.5, 0.1822], ["N", 0.1667, 0.8333, 0.1822], ["N", 0.0, 0.0, 0.1822], ["N", 0.1667, 0.3333, 0.1822], ["N", 0.3333, 0.6667, 0.1822], ["N", 0.3333, 0.1667, 0.1822], ["N", 0.5, 0.5, 0.1822], ["N", 0.6667, 0.8333, 0.1822], ["N", 0.5, 0.0, 0.1822], ["N", 0.6667, 0.3333, 0.1822], ["N", 0.8333, 0.6667, 0.1822], ["N", 0.8333, 0.1667, 0.1822], ["Ga", 0.0, 0.5, 0.2244], ["Ga", 0.1667, 0.8333, 0.2244], ["Ga", 0.0, 0.0, 0.2244], ["Ga", 0.1667, 0.3333, 0.2244], ["Ga", 0.3333, 0.6667, 0.2244], ["Ga", 0.3333, 0.1667, 0.2244], ["Ga", 0.5, 0.5, 0.2244], ["Ga", 0.6667, 0.8333, 0.2244], ["Ga", 0.5, 0.0, 0.2244], ["Ga", 0.6667, 0.3333, 0.2244], ["Ga", 0.8333, 0.6667, 0.2244], ["Ga", 0.8333, 0.1667, 0.2244], ["N", 0.1667, 0.6667, 0.2383], ["N", 0.3333, 1.0, 0.2383], ["N", 0.1667, 0.1667, 0.2383], ["N", 0.3333, 0.5, 0.2383], ["N", 0.5, 0.8333, 0.2383], ["N", 0.5, 0.3333, 0.2383], ["N", 0.6667, 0.6667, 0.2383], ["N", 0.8333, 1.0, 0.2383], ["N", 0.6667, 0.1667, 0.2383], ["N", 0.8333, 0.5, 0.2383], ["N", 0.0, 0.8333, 0.2383], ["N", 1.0, 0.3333, 0.2383], ["H", 0.3333, 1.0, 0.2603], ["H", 0.1667, 0.1667, 0.2603], ["H", 0.3333, 0.5, 0.2603], ["H", 0.5, 0.8333, 0.2603], ["H", 0.6667, 0.6667, 0.2603], ["H", 0.6667, 0.1667, 0.2603], ["H", 0.8333, 0.5, 0.2603], ["H", 0.0, 0.8333, 0.2603], ["H", 1.0, 0.3333, 0.2603], ["O", 0.5835, 0.073, 0.8862], ["O", 0.7038, 0.9303, 0.8798], ["O", 0.2615, 0.0543, 0.7788], ["Si", 0.3665, 0.7017, 0.6822], ["Er", 0.76, 0.4609, 0.8578], ["Si", 0.4318, 0.4745, 0.8515], ["O", 0.4646, 0.6511, 0.6978], ["O", 0.6042, 0.4124, 0.6997], ["Si", 0.6524, 0.2984, 0.7063], ["O", 0.9672, 0.485, 0.6475], ["O", 0.8376, 0.2165, 0.8678], ["O", 0.7706, 0.8525, 0.8271], ["Er", 0.1776, 0.0986, 0.7357], ["Er", 0.8922, 0.7276, 0.7392], ["O", 0.8124, 0.6853, 0.7901], ["O", 0.6616, 0.0205, 0.8307], ["O", 0.6902, 0.3432, 0.6439], ["Si", 0.7684, 0.5122, 0.7884], ["O", 0.6571, 0.3182, 0.9016], ["O", 0.3226, 0.1656, 0.9611], ["O", 0.3721, 0.1315, 0.8891], ["O", 0.5802, 0.5055, 0.866], ["O", 0.179, 0.8354, 0.6489], ["O", 0.5795, 0.8196, 0.7907], ["Er", 0.1006, 0.5866, 0.808], ["O", 0.137, 0.276, 0.6442], ["O", 0.6675, 0.0558, 0.9686], ["Er", 0.2722, 0.4885, 0.9197], ["Er", 0.0763, 0.3396, 0.8541], ["Er", 0.0622, 0.6698, 0.6785], ["O", 0.4969, 0.4869, 0.6453], ["O", 0.9629, 0.7912, 0.6918], ["O", 0.7209, 0.9801, 0.7354], ["Si", 0.5818, 0.6551, 0.9388], ["O", 0.1895, 0.3127, 0.9597], ["O", 0.6675, 0.7986, 0.9586], ["Er", 0.79, 0.5142, 0.9342], ["Si", 0.7122, 0.9405, 0.8091], ["Er", 0.5538, 0.7538, 0.7413], ["O", 0.219, 0.6303, 0.7018], ["O", 0.5079, 0.5172, 0.9594], ["O", 0.0453, 0.0283, 0.9652], ["Si", 0.7037, 0.0607, 0.8652], ["Si", 0.1714, 0.9361, 0.8036], ["Er", 0.5447, 0.4287, 0.7458], ["O", 0.5813, 0.1393, 0.6925], ["O", 0.5968, 0.2504, 0.7397], ["O", 0.0841, 0.7158, 0.7276], ["O", 0.4784, 0.6604, 0.9158], ["O", 0.706, 0.6561, 0.9191], ["O", 0.1411, 0.5468, 0.7586], ["O", 0.4458, 0.8702, 0.6903], ["O", 0.1885, 0.8084, 0.9592], ["Si", 0.1577, 0.1569, 0.6588], ["Si", 0.8221, 0.3422, 0.6582], ["O", 0.8287, 0.0414, 0.7866], ["O", 0.8162, 0.3655, 0.6933], ["Si", 0.0178, 0.1666, 0.9029], ["O", 0.8012, 0.5133, 0.7547], ["O", 0.7997, 0.8928, 0.6831], ["O", 0.8527, 0.4821, 0.813], ["O", 0.7174, 0.3245, 0.9599], ["Si", 0.871, 0.7863, 0.8185], ["Si", 0.0754, 0.6412, 0.8844], ["O", 0.3083, 0.46, 0.8733], ["Er", 0.6643, 0.986, 0.6711], ["Si", 0.1566, 0.6575, 0.9481], ["Si", 0.1841, 0.1649, 0.9513], ["Er", 0.3669, 0.0226, 0.6685], ["O", 0.1412, 0.8015, 0.878], ["O", 0.8823, 0.0899, 0.9244], ["O", 0.4929, 0.6161, 0.8306], ["O", 0.3217, 0.3051, 0.7502], ["O", 0.3616, 0.794, 0.7452], ["Si", 0.8741, 0.0419, 0.7524], ["Si", 0.4411, 0.6673, 0.8026], ["O", 0.0427, 0.1362, 0.8697], ["O", 0.9327, 0.8753, 0.8943], ["O", 0.8226, 0.1979, 0.6484], ["O", 0.3071, 0.6592, 0.6498], ["Er", 0.621, 0.6159, 0.6762], ["O", 0.3187, 0.6928, 0.8111], ["O", 0.6108, 0.8047, 0.6453], ["O", 0.9112, 0.561, 0.8954], ["O", 0.0668, 0.3318, 0.9046], ["O", 0.1208, 0.7806, 0.793], ["O", 0.2725, 0.6182, 0.9608], ["O", 0.9419, 0.9389, 0.7484], ["O", 0.0142, 0.1925, 0.7474], ["Er", 0.7224, 0.7509, 0.8748], ["O", 0.4215, 0.5763, 0.7729], ["O", 0.3065, 0.0217, 0.7136], ["O", 0.0209, 0.9248, 0.814], ["O", 0.8278, 0.7198, 0.6457], ["O", 0.1657, 0.628, 0.9133], ["Er", 0.4255, 0.2173, 0.8131], ["O", 0.8657, 0.6957, 0.9622], ["Si", 0.2018, 0.6766, 0.7366], ["Er", 0.1563, 0.9995, 0.8746], ["Er", 0.4698, 0.018, 0.7326], ["O", 0.3524, 0.337, 0.831], ["O", 0.5194, 0.0136, 0.642], ["Er", 0.7268, 0.1677, 0.9276], ["O", 0.5733, 0.2504, 0.8482], ["O", 0.2662, 0.0133, 0.8321], ["O", 0.5998, 0.4117, 0.7921], ["O", 0.0014, 0.5333, 0.9587], ["O", 0.146, 0.1418, 0.9172], ["O", 0.8471, 0.6884, 0.846], ["O", 0.1055, 0.3877, 0.8092], ["Er", 0.8801, 0.8768, 0.9365], ["Er", 0.1842, 0.3806, 0.7682], ["O", 0.0722, 0.544, 0.8574], ["Si", 0.9064, 0.8581, 0.6676], ["Si", 0.5312, 0.1919, 0.8816], ["O", 0.2927, 0.1492, 0.6448], ["O", 0.0184, 0.9957, 0.6467], ["O", 0.1509, 0.143, 0.6923], ["O", 0.6672, 0.6508, 0.7302]]}, "definitions": "The barrier for holes is the channel's valence edge less the insulator's, and that for electrons is the insulator's conduction edge less the channel's. By our own rule, the glass's valence edge passes over one filled level for every 20 anions, which in oxides usually puts it 0.2 to 0.7 eV under the highest, and with nitrogen can put it further. Its conduction edge passes over up to as many empty levels that are spread over fewer than ten atoms.", "run_times": ["r²SCAN and HSE06 on the channel's crystal in our DFT code (4 atoms): 11 s on 16 vCPUs (Intel Xeon).", "melt, quench and vibrations of the glass with PET-MAD, 6 runs (110 atoms): 1,765 to 1,879 s each on 4 vCPUs (AMD EPYC).", "r²SCAN relaxation of the glass in our DFT code, 6 runs (110 atoms): 159 to 420 s each on 16 vCPUs (AMD EPYC, Intel Xeon).", "levels of the glass in our DFT code, once with HSE06 and twice with dielectric-dependent PBE0, 6 runs (110 atoms): 327 to 532 s each on 16 vCPUs (AMD EPYC, Intel Xeon).", "melt and quench of the insulator on the channel with PET-MAD, 10 runs (287 atoms): 1,208 to 2,146 s each on 16 vCPUs (AMD EPYC, Intel Xeon).", "r²SCAN relaxation of the stack in our DFT code, 10 runs (377 atoms): 475 to 1,125 s each on 16 vCPUs (AMD EPYC, Intel Xeon)."]}